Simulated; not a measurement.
{"formula": "YbCo2Si2", "space_group": "I4/mmm", "property": "magnetic moments under pressure", "method": {"name": "r²SCAN, from cells of slightly less and more volume with the shape and atoms relaxed, at 0 K", "program": "dft", "known_error": "In our tests of r²SCAN on three strongly magnetic metals, the net moment's fall with pressure was within 12% of the measured one in two of them, but three times too small in YFe₂, and in 29 crystals whose d ln m/d ln V was 1 or more, another meta-GGA found no magnetic order in half, and typically differed by a factor of two in the rest."}, "notes": ["The values leave out spin–orbit coupling.", "The remaining notes are on the crystal's structure and ground state.", "r²SCAN binds trivalent Yb too weakly, by about 0.6 eV for each Yb atom beyond its usual error, and divalent YbCl₂ by 0.4, in our tests against measurement. It also puts Yb's filled 4f levels too high, which narrows the gap of a compound of divalent Yb or closes it."], "caution": "The crystal's structure or ground state is in some doubt; see the notes after the results.", "values": {"log_moment_slope_with_log_volume": -1.89, "hydrostatic_bulk_modulus_GPa": 141}, "structure": {"cell": {"a": 3.832, "c": 9.708}, "sites": [["Yb", "2a", 0, 0, 0], ["Co", "4d", 0, 0.5, 0.25], ["Si", "4e", 0, 0, 0.3707]], "relaxed_in": "r²SCAN", "starting_structure": "a calculated one from the Materials Project"}, "ground_state": {"method": "r²SCAN", "program": "dft", "energy_above_hull_meV_per_atom": 0, "magnetic_order": "ferromagnetic", "kind_of_order_is_decided_in_this_method": false}, "notes_on_the_results": {"notes": ["With 2% less and more volume (steps of 0.02 in ln V), and the shape and atoms relaxed, in the same magnetic order, the pressure changes by +2.95 and −2.67 GPa, which is a bulk modulus of 141 GPa. Each 1% of volume changes a by 0.30% and c by 0.39%.", "The integral of the spin density's size, which is 0.09 μB per atom, changes by +3.75% when squeezed and by −3.81% when stretched, so d ln m/d ln V is −1.89. The net moment changes by +0.012 and −0.012 μB per formula unit.", "The remaining notes are on the crystal's structure and ground state.", "The magnetic order is undecided, since the lowest states are too close to rank with confidence. DFT often gives a metal weak moments that the real one lacks, so this one's may not be real.", "Spin–orbit coupling takes the ground state's density of states at the Fermi level from 0.81 to 1.06 per eV per atom. So large a change may come from a sharp peak, and is then unreliable.", "Spin–orbit coupling takes the ground state's largest spin moment from 0.36 to 0.23 μB."]}, "run_times": {"this_property": ["r²SCAN relaxation in a fixed cell, 5 runs (5 atoms, 1,200 k-points, spin-polarised): from 33 s (1 step) to 84 s (3 steps) on 16 vCPUs (AMD EPYC), summing to 4.7 min."]}}